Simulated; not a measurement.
{"formula": "GaP3O9", "space_group": "Cc", "property": "band gap", "method": {"name": "HSE06, without phonons or spin–orbit coupling, but for the values that name the coupling", "program": "dft"}, "structure": {"cell": {"a": 13.024, "b": 18.955, "c": 9.331, "beta": 126.84}, "sites": [["Ga", "4a", 0, 0.0791, 0], ["Ga", "4a", 0.0023, 0.411, 0.0039], ["Ga", "4a", 0.4806, 0.2561, 0.9679], ["P", "4a", 0.1256, 0.1951, 0.3029], ["P", "4a", 0.1276, 0.1362, 0.8103], ["P", "4a", 0.1428, 0.4729, 0.8371], ["P", "4a", 0.2249, 0.3532, 0.711], ["P", "4a", 0.2507, 0.3156, 0.2543], ["P", "4a", 0.2661, 0.0181, 0.7755], ["P", "4a", 0.3501, 0.1379, 0.6574], ["P", "4a", 0.3536, 0.1987, 0.1548], ["P", "4a", 0.3668, 0.469, 0.681], ["O", "4a", 0.0128, 0.2113, 0.3006], ["O", "4a", 0.0252, 0.1098, 0.8225], ["O", "4a", 0.0448, 0.4652, 0.8701], ["O", "4a", 0.0864, 0.169, 0.6386], ["O", "4a", 0.0961, 0.1626, 0.1364], ["O", "4a", 0.1256, 0.4684, 0.2191], ["O", "4a", 0.1291, 0.3057, 0.5634], ["O", "4a", 0.132, 0.3392, 0.0786], ["O", "4a", 0.1503, 0.4003, 0.761], ["O", "4a", 0.1537, 0.0187, 0.1186], ["O", "4a", 0.215, 0.2621, 0.3508], ["O", "4a", 0.2171, 0.1441, 0.4654], ["O", "4a", 0.2169, 0.1904, 0.9673], ["O", "4a", 0.2259, 0.0745, 0.8594], ["O", "4a", 0.2677, 0.4062, 0.6226], ["O", "4a", 0.2816, 0.476, 0.0242], ["O", "4a", 0.3347, 0.0615, 0.7096], ["O", "4a", 0.335, 0.2719, 0.2167], ["O", "4a", 0.3377, 0.3693, 0.3889], ["O", "4a", 0.3388, 0.3224, 0.8791], ["O", "4a", 0.3575, 0.1898, 0.783], ["O", "4a", 0.367, 0.0236, 0.4343], ["O", "4a", 0.3756, 0.1423, 0.2811], ["O", "4a", 0.4012, 0.4984, 0.8528], ["O", "4a", 0.4555, 0.21, 0.1304], ["O", "4a", 0.4575, 0.139, 0.6421], ["O", "4a", 0.4772, 0.4476, 0.6814]], "relaxed_in": "r²SCAN", "starting_structure": "a calculated one from the Materials Project"}, "values": {"band_gap_eV": 7.29, "gap_type": "direct", "valence_top_at": "Γ", "conduction_bottom_at": "Γ", "least_direct_gap_eV": 7.29, "band_gap_with_spin_orbit_eV": 7.29}, "ground_state": {"method": "r²SCAN", "program": "dft", "energy_above_hull_meV_per_atom": 0, "band_gap_eV": 6.05, "magnetic_order": "none"}, "notes_on_the_results": {"notes": ["Spin–orbit coupling doesn't change the gap in r²SCAN on this structure, and so is taken not to change HSE06's."], "on_the_method": {"known_error": "In our tests on 19 crystals other than halides to which it gave over 6 eV, HSE06 missed the measured gap, mostly an edge of absorption, by 0.65 eV on average, and was usually too narrow."}}, "run_times": {"this_property": ["HSE06 single point with band energies (78 atoms, 6 k-points, bands at 4 k-points): 1.8 min on 32 vCPUs (Intel Xeon).", "r²SCAN+SOC single point with band energies (78 atoms, 12 k-points, with a search for the band edges over many further k-points): 9.2 min on 16 vCPUs (AMD EPYC).", "Together these used 3.4 vCPU-hours.", "Of these, the runs added for a study of the band edges with spin–orbit coupling (methods run: r²SCAN+SOC) used 2.4 vCPU-hours.", "A calculation may also rest on runs that weren't added for it."]}}